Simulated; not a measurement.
{"step": "HCOOH* → CHOH* + O*", "covered_by": "(CH3)3CN*, 5 in the cell, or 3.0 a nm²", "face": "Mo(321)", "about": "Part of a network of reactions for the thermal atomic layer deposition of Mo on itself. The slab was cut from the crystal at rev-vdW-DF2's lattice (a = 3.149 Å), and is 8.2 Å thick, with its lowest 45% of atoms held. It has narrow (110) terraces, between close-packed steps. In rev-vdW-DF2's tests of this slab with Cl, CO and an adatom, a finer k-mesh than the energies' moved an energy of adsorption by up to 0.02 eV (0.9%), a wider cell (where the site was the same) by 0.010 eV (0.5%), and more held layers by 0.007 eV (0.4%), where the percentages are of those energies' mean size.", "method": "Plane-wave PAW DFT in our DFT code. rev-vdW-DF2 made the structures and vibrations, from starts that learned potentials proposed, and r²SCAN+rVV10, optB88-vdW and RPBE are single points on those structures. optB88-vdW is close kin to rev-vdW-DF2, so their agreement shows little. RPBE has no dispersion, so it binds large fragments too weakly, to the slab and to each other. A star marks what is adsorbed. Energies are electronic, with no zero-point energy unless they say so. PET-MAD ran with D3 dispersion. The slab is Mo99, with its lowest 45 atoms held, in a cell of 1.67 nm² by 27.5 Å, with a dipole correction. Its k-mesh is 2×2 shifted for structures and 2×2 shifted for energies, which are extrapolated from a Gaussian smearing of 0.2 eV. Each energy had a search for lower electronic states. rev-vdW-DF2's also tested for a magnet, and the other methods have spin only where it found one. In a bond or a structure the slab's atoms are marked (s) and the layer's (l), and z is from the slab's highest atom under the layer alone. Atoms count as bonded within 1.22 times the sum of their covalent radii plus 0.1 Å, and hollows of different stacking aren't told apart. Wavenumbers are with the slab held still, so by the reduced mass the stretch of a bond to one of its atoms is too low, by up to about half where that atom is much the lighter. The layer is held still too, so the stretch of a heavy atom's bond to one of its light atoms can be several times too low. The layer's copies are spectators, and whatever the equation names is added to them. Every structure has that same count, which stay whole on the slab but are arranged anew, and its energy is taken against the layer alone, as its own search arranged it, which needn't be the lowest way. What is added can squeeze the spectators into the rest of a small cell, which can cost more than on a wide face at this coverage. Only a metal atom that is added, bare or in a complex, may bond to spectators, and not if one of its ligands is their like. Any other bond to one counts as another species, and so as another step. Whether such a layer would form, or last at a process's temperature, isn't tested here. Each reactant and product is at its lowest found, in a cell of its own with the whole layer.", "the_layer_alone_in_rev-vdW-DF2": {"copies_by_their_bonds": {"N to 3 Mo": 4, "N to 2 Mo": 1}}, "search": "The learned potential PET-MAD began 18 scans and 40 guesses with the bonds half made, tried tops in 64 further arrangements of the spectators, and refined the lowest. DFT tried 3 of its lowest paths, and a lower one may exist. Moves between sites, of the spectators too, are taken to be faster than the step.", "known_errors": ["Against 15 barriers of small molecules on Ru, Rh, Ir and NiAl, derived from measurements (three are those of functionals that match molecular beams, one of them RPBE), the mean absolute error was 0.41 eV (46% of the mean size) in rev-vdW-DF2, 0.50 (55%) in r²SCAN+rVV10, 0.35 (39%) in optB88-vdW and 0.16 (18%) in RPBE. On average rev-vdW-DF2 put the 7 from the gas 0.56 eV (77%) too low, the 5 splittings on the surface 0.29 eV (31%) too low and the 3 recombinations 0.28 eV (22%) too high. In rev-vdW-DF2, 29 differences between them of over 0.2 eV (0.87 on average) were 58% off, and 86% had the right sign. So rev-vdW-DF2 missed our pass mark (0.2 eV and 25%, with differences under 50% off and 85% right in sign). RPBE met it. Trends between faces are barely tested. No measured case had a halogen, a precursor or a large ligand, or was on Mo or a silicide.", "That check is of clean faces. Among spectators only two values were checked, water's binding among O on Ru and CO's barrier to burning among O on Rh (with 0.44 of a layer, against the measured 0.5), and the mean absolute error was 0.18 eV (20% of the mean size) in rev-vdW-DF2, 0.33 (37%) in r²SCAN+rVV10, 0.18 (21%) in optB88-vdW and 0.27 (30%) in RPBE. These are too few for a pass.", "A lower arrangement may exist. A fragment that is no step's reactant has seldom had such a start.", "Of 161 random states and tops on covered faces, a search twice as long from another seed found one lower by over 0.1 eV for 29 (18%), by 1.12 eV at most, and only a higher one for 25. It found one for 1 of the 2 that had none.", "In 14 random cases with no spin in the narrower cells, VASP's r²SCAN+rVV10 gave the saddles' heights over their two ends within 0.008 eV of this program's on average (1.0% of their mean size), and 0.04 eV at worst."], "outcome": "The top is a saddle that was converged on DFT's forces, with a negative curvature along its mode. DFT relaxations from its two sides gave the structures before and after it. Those could stop at 0.05 eV/Å, so either may be a shelf and no true minimum.", "top_above_the_reactants_eV": {"covered": {"rev-vdW-DF2": 0.33, "r²SCAN+rVV10": 0.33, "optB88-vdW": 0.39, "RPBE": 0.75, "range": "0.42 eV, 93% of their mean size (0.06 eV without RPBE)"}, "clean": {"rev-vdW-DF2": 0.4, "r²SCAN+rVV10": 0.44, "optB88-vdW": 0.39, "RPBE": 0.89}}, "top_above_the_free_molecule_eV": {"covered": {"rev-vdW-DF2": -1.08, "r²SCAN+rVV10": -1.36, "optB88-vdW": -1.08, "RPBE": 0.77, "range": "2.13 eV, 199% of their mean size (0.28 eV without RPBE)", "signs": "differ, but only by RPBE's"}, "clean": {"rev-vdW-DF2": -1.36, "r²SCAN+rVV10": -1.6, "optB88-vdW": -1.37, "RPBE": -0.18}}, "top_above_the_products_eV": {"covered": {"rev-vdW-DF2": 1.53, "r²SCAN+rVV10": 1.56, "optB88-vdW": 1.47, "RPBE": 1.95, "range": "0.48 eV, 29% of their mean size (0.09 eV without RPBE)"}, "clean": {"rev-vdW-DF2": 1.51, "r²SCAN+rVV10": 1.57, "optB88-vdW": 1.49, "RPBE": 1.65}}, "reaction_energy_eV": {"covered": {"rev-vdW-DF2": -1.2, "r²SCAN+rVV10": -1.22, "optB88-vdW": -1.08, "RPBE": -1.21, "range": "0.14 eV, 12% of their mean size (0.14 eV without RPBE)", "signs": "agree"}, "clean": {"rev-vdW-DF2": -1.11, "r²SCAN+rVV10": -1.12, "optB88-vdW": -1.1, "RPBE": -0.76}}, "rise_of_the_top_from_the_clean_face_eV": {"rev-vdW-DF2": 0.28, "r²SCAN+rVV10": 0.24, "optB88-vdW": 0.29, "RPBE": 0.94, "range": "0.70 eV, 160% of their mean size (0.05 eV without RPBE)", "signs": "agree"}, "rates": {"about": "By transition-state theory, at kT/h over the highest in free energy of the top and the two sides, with no tunnelling, diffusion or count of equivalent paths. Where two fragments meet, a constant is per site, and is to be multiplied by both coverages. The adsorbate's atoms vibrate harmonically on a rigid slab, with imaginary modes and those under 50 cm⁻¹ raised to that, which understates the entropy of what is loosely bound. They leave out the layer's own vibrations and the entropy of its arrangements.", "°C": [200, 300, 400], "forward": {"rev-vdW-DF2_zero_point_change_to_the_top_eV": -0.07, "rev-vdW-DF2_prefactor_over_the_top_at_300_°C_per_s": "1.2e+13", "log10_rate_constant_per_s": {"rev-vdW-DF2": [10.3, 10.8, 11.2], "r²SCAN+rVV10": [10.3, 10.8, 11.2], "optB88-vdW": [9.6, 10.3, 10.7], "RPBE": [5.8, 7.1, 8.1], "range": [4.5, 3.7, 3.1], "range_without_RPBE": [0.7, 0.5, 0.5]}}, "backward": {"rev-vdW-DF2_zero_point_change_to_the_top_eV": 0.07, "rev-vdW-DF2_prefactor_over_the_top_at_300_°C_per_s": "7.2e+12", "log10_rate_constant_per_s": {"rev-vdW-DF2": [-4.2, -1.2, 0.9], "r²SCAN+rVV10": [-4.5, -1.4, 0.7], "optB88-vdW": [-3.5, -0.7, 1.4], "RPBE": [-8.7, -4.9, -2.3], "range": [5.2, 4.2, 3.7], "range_without_RPBE": [1.0, 0.7, 0.7]}}, "from_the_gas": {"about": "Of an ideal gas that is trapped at every collision, and then either leaves or takes this step, on 15 sites a nm². It assumes a free way to where the path begins, which may be a ready hole in the layer, so the real chance may be orders of magnitude lower.", "collisions_per_site_and_s_at_10_Pa": [12000.0, 11000.0, 10000.0], "log10_chance_per_collision_if_the_way_in_is_free": {"rev-vdW-DF2": [0.0, 0.0, 0.0], "r²SCAN+rVV10": [0.0, 0.0, 0.0], "optB88-vdW": [0.0, 0.0, 0.0], "RPBE": [-12.5, -11.1, -10.0], "range": [12.5, 11.1, 10.0], "range_without_RPBE": [0.0, 0.0, 0.0]}}}, "in_rev-vdW-DF2": {"apart": {"HCOOH*": "O to 3 Mo; C to 2 Mo; O to 1 Mo", "CHOH*": "C to 4 Mo; H to 2 Mo; O to 1 Mo", "O*": "O to 3 Mo"}, "along_the_path": {"before": {"eV_against_the_top_on_the_structures_mesh": -0.2, "parting_O1–C2_Å": 1.45, "bonded": "O to 3 Mo; C to 2 Mo; O to 1 Mo"}, "top": {"eV_against_the_top_on_the_structures_mesh": 0.0, "parting_O1–C2_Å": 1.8, "bonded": "O to 3 Mo; C to 2 Mo; O to 1 Mo"}, "after": {"eV_against_the_top_on_the_structures_mesh": -1.37, "parting_O1–C2_Å": 3.12, "bonded": "O to 3 Mo; C to 2 Mo; O to 1 Mo"}}, "at_the_top": {"bonds_to_the_slab_Å": {"O1–Mo(s)": [2.04, 2.15, 2.19], "C2–Mo(s)": [2.16, 2.66], "O4–Mo(s)": [2.26]}, "own_bonds_Å": {"C2–H3": 1.1, "C2–O4": 1.43, "O4–H5": 0.99}, "bader_charge_e": -1.27, "bader_charges_e": {"O1": -1.03, "C2": 0.25, "H3": 0.06, "O4": -1.1, "H5": 0.55}, "work_function_eV": {"the_layer_alone": 3.45, "with_it": 3.42}, "wavenumbers_cm-1": "473i 99 245 285 319 329 386 428 537 904 964 1141 1202 2943 3244", "to_the_nearest_spectators_Å": ["H5–H(l) 1.99", "H3–C(l) 2.47", "O4–H(l) 2.53"], "structure_Å": "O1 0.00 0.00 0.22; C2 0.51 -1.49 1.09; H3 -0.28 -1.38 1.85; O4 1.75 -1.02 1.60; H5 1.81 -0.04 1.46; Mo(s) 0.38 -1.17 -1.59; Mo(s) -1.67 0.48 -0.85; Mo(s) 0.78 1.77 -0.70; Mo(s) 0.46 -3.32 -0.06; Mo(s) 2.82 -2.08 -0.08; H(l) 2.58 1.72 2.00; C(l) -2.54 -0.52 2.40; H(l) 2.76 -2.89 2.97"}}, "notes": ["Some of the clean face's values are from a cell of another width."], "doubts": ["The barrier to getting through the layer from the gas has no estimate here, and may be what limits this step."], "notes_on_the_results": {"doubts": ["The top is taken against the reactant's rearranged layer too."]}, "run_times": ["a search for a fragment's layers with the learned potential PET-MAD (225 atoms): 6,111 s on 16 vCPUs (AMD EPYC).", "anneals by molecular dynamics, and relaxations with a learned potential, and not DFT (169 atoms): 160 s on one shared H100.", "relaxations with a learned potential, and not DFT (169 atoms): 2 s on one shared H100.", "rev-vdW-DF2 relaxation of a slab in our DFT code, 5 runs (169 atoms): 235 to 435 s each on 16 vCPUs (AMD EPYC, Intel Xeon).", "rev-vdW-DF2 single point on a slab in our DFT code, with a search for lower electronic states, 3 runs (169 to 174 atoms): 89 to 1,796 s each on 16 vCPUs (AMD EPYC, Intel Xeon).", "a search for a fragment's poses with the learned potential PET-MAD (104 atoms): 499 s on 16 vCPUs (Intel Xeon).", "a search for a step's saddles with the learned potential PET-MAD, 2 runs (104 to 174 atoms): 626 to 2,737 s each on 16 vCPUs (AMD EPYC, Intel Xeon).", "a search for a fragment's poses among spectators with the learned potential PET-MAD (174 atoms): 1,106 s on 16 vCPUs (AMD EPYC).", "rev-vdW-DF2 search for a saddle and its ends in our DFT code, with the learned potential PET-MAD choosing the steps (174 atoms): 2,455 s on 16 vCPUs (AMD EPYC).", "r²SCAN+rVV10 single point on a slab in our DFT code, with a search for lower electronic states, 2 runs (169 to 174 atoms): 481 to 625 s each on 16 vCPUs (Intel Xeon).", "optB88-vdW single point on a slab in our DFT code, with a search for lower electronic states, 2 runs (169 to 174 atoms): 103 to 104 s each on 16 vCPUs (AMD EPYC).", "RPBE single point on a slab in our DFT code, with a search for lower electronic states, 2 runs (169 to 174 atoms): 87 to 116 s each on 16 vCPUs (Intel Xeon).", "rev-vdW-DF2 force constants of an adsorbate by finite differences in our DFT code (174 atoms): 1,262 s on 16 vCPUs (AMD EPYC)."]}